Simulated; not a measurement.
{"formula": "AgAu4Zn2Si", "space_group": "R-3m", "property": "orbital make-up of the electronic states", "method": {"name": "r²SCAN, with Löwdin's projections of the states", "program": "our DFT code", "known_error": "In our tests on 61 crystals, our DFT code and VASP agreed within 0.05 eV on a centre and 1 point on a share nine times in ten, but another choice of orbitals often changes a share by 10 to 60% of itself, and typically moves a centre by 0.1 eV, or by 0.3 for an early metal's d and 0.7 for a metal's p."}, "notes": ["Our DFT code projects the states on free atoms' orbitals, made orthogonal by Löwdin's method, and our own script averages over energy, so counts and shares are approximate.", "A shell's centre is the mean energy of the middle 80% of its filled states, over all its element's atoms, and its marks are the means around their 10% and 90% points. Its count includes its share of the bonds, so a formally empty shell has one too.", "In our tests against measurement (in arXiv:1505.05245 and arXiv:2007.11150), r²SCAN put the d states of Zn and Cd 1.6 to 3.2 eV too high.", "Energies are from the Fermi level, and states are counted down to −12 eV, or −17 for Zn 3d and Si 3p. A shell may have gaps between its marks, so its centre is a mean and needn't be a level. Weight in a distant band can pull a mark far out, and the centre too.", "Densities of states are of both spins, and are converged to about 5%, except beside narrow peaks and in dips. Those at the Fermi level are averaged over about 0.1 eV, so beside a steep edge they take in its tail.", "These states are calculated without spin–orbit coupling, which would split Au 5d."], "caution": "Some of these results are doubtful; see the notes after them.", "values": {"filled_shells": {"Ag 4d": {"electrons_per_atom": 9.9, "centre_eV": -5.26, "lower_mark_eV": -6.8, "upper_mark_eV": -4.0}, "Au 5d": {"electrons_per_atom": 9.7, "centre_eV": -5.16, "lower_mark_eV": -7.0, "upper_mark_eV": -3.5}, "Zn 3d": {"electrons_per_atom": 10.0, "centre_eV": -7.93, "lower_mark_eV": -8.2, "upper_mark_eV": -6.7}, "Si 3p": {"electrons_per_atom": 3.2, "centre_eV": -4.51, "lower_mark_eV": -7.7, "upper_mark_eV": -0.7}}, "states_at_the_fermi_level_per_eV_per_atom": 0.26, "mean_states_per_eV_per_atom_in_ranges_from_the_fermi_level": {"−1.5 to 0 eV": 0.28, "−0.3 to 0 eV": 0.27, "0 to 0.3 eV": 0.28, "0 to 1.5 eV": 0.3}, "shares_at_the_fermi_level_percent": {"Si 3p": 20, "Au 5d": 16, "Ag 4d": 2, "Zn 3d": 1, "the rest": 61}, "states_at_the_fermi_level_per_eV_per_atom_of_its_element": {"Ag 4d": 0.04, "Au 5d": 0.084, "Zn 3d": 0.005, "Si 3p": 0.42}}, "structure": {"cell": {"a": 4.378, "c": 24.421}, "sites": [["Ag", "3a", 0, 0, 0], ["Au", "6c", 0, 0, 0.1324], ["Au", "6c", 0, 0, 0.3986], ["Zn", "6c", 0, 0, 0.2861], ["Si", "3b", 0, 0, 0.5]], "relaxed_in": "r²SCAN", "starting_structure": "a calculated one from the Alexandria database"}, "ground_state": {"method": "r²SCAN", "program": "our DFT code", "energy_above_hull_meV_per_atom": 103, "magnetic_order": "none"}, "notes_on_the_results": {"notes": ["Within 1.5 eV of the Fermi level the density of states, per eV and atom and averaged over about 0.1 eV, is highest (0.32) at +1.25 eV. Within 1.5 eV of the Fermi level it is lowest (0.23) at −1.10 eV.", "The rest of the states lies in shells that aren't named, such as most elements' outer s, or in no orbital, as between the atoms. At the Fermi level it is so large that the named shells are a poor description. Most metals' empty p shells aren't projected on, so their neighbours' counts and shares take in part of that weight."]}, "run_times": {"this_property": ["Our DFT code, r²SCAN single point with density of states (8 atoms, 10×10×10 k-mesh, 18×18×18 k-mesh for the density of states): 51 s on 16 vCPUs (Intel Xeon)."]}}